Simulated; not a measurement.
{"formula": "Li2PbHgBr6", "space_group": "R3", "property": "refractive index and optical absorption", "method": {"name": "r²SCAN+rVV10 by independent particles, moved to HSE06's gap, without excitons, local fields, phonons or spin–orbit coupling", "program": "dft", "known_error": "In our tests on 54 crystals with direct gaps over 1.2 eV, it missed the refractive index measured below the gap by 3% on average, while Abbe numbers were about a quarter too high, and absorption near the edge was often only half the measured."}, "notes": ["If p, d or f levels of Pb and Hg form a band edge, spin–orbit coupling mixes them, which can brighten a weak or forbidden transition, though not one that parity forbids.", "The onsets share the error of HSE06's gap. In our tests on ten halides of Tl or Pb, HSE06 without spin–orbit coupling missed the measured gap by 0.3 eV on average, either way.", "In our tests on five halides of Tl or Pb, HSE06's gap with the coupling was 0.4 to 1.0 eV narrower than the measured one.", "Coordinates of k are in the reciprocal axes of the conventional cell.", "The remaining notes are on the crystal's structure and ground state.", "Without spin–orbit coupling, the gap in r²SCAN+rVV10 of a halide of Tl or Pb is typically about 10% too narrow.", "With spin–orbit coupling a gap in r²SCAN+rVV10 is usually too narrow, so it needn't be nearer the real one than the gap without."], "caution": "Some of these results are doubtful; see the notes after them.", "structure": {"cell": {"a": 7.055, "c": 19.093}, "sites": [["Li", "3a", 0, 0, 0], ["Li", "3a", 0, 0, 0.4954], ["Pb", "3a", 0, 0, 0.6957], ["Hg", "3a", 0, 0, 0.1969], ["Br", "9b", 0.0005, 0.3577, 0.2531], ["Br", "9b", 0.0103, 0.6209, 0.7577]], "relaxed_in": "r²SCAN+rVV10", "starting_structure": "a calculated one from the Alexandria database"}, "values": {"refractive_index_at_long_wavelengths": 2.12, "electronic_permittivity": 4.49, "refractive_index_at_589_nm": 2.23, "refractive_index_at_589_nm_by_polarisation": {"across c": 2.25, "along c": 2.19}, "birefringence_at_long_wavelengths": 0.057, "birefringence_at_589_nm": 0.064, "abbe_number": 12, "onset_of_direct_absorption_at_1_per_μm_eV": 3.13, "onset_above_band_gap_eV": 0.15, "onset_of_direct_absorption_at_10_per_μm_eV": 3.17, "direct_absorption_at_589_nm_per_μm": 0, "efficiency_of_an_ideal_solar_cell_0.5_μm_thick_by_direct_absorption_percent": 2.7}, "ground_state": {"method": "r²SCAN+rVV10", "program": "dft", "energy_above_hull_meV_per_atom": 43, "magnetic_order": "none"}, "notes_on_the_results": {"notes": ["Every transition is moved up by 0.63 eV, which makes the least direct gap 3.13 eV, as in HSE06. The band gap in HSE06 is 2.98 eV, and without phonons nothing is absorbed between the two.", "The transition across r²SCAN+rVV10's least direct gap, at a point near k = (0.33, −0.15, 0.39), is weak: its Kane energy 2|p|²/m is 0.44 eV, as a mean over polarisations (0.50 across c and 0.30 along c). The first transition at that point whose mean Kane energy is 1 eV or more lies 1.75 eV higher. But absorption is strong just above that gap, so the transition across the least direct gap doesn't describe the edge.", "Up to 10 eV, the mean ε₂, smoothed by 0.1 eV, has peaks of 1.8 at 3.2 eV, 4.0 at 4.0 eV and 7.7 at 5.8 eV.", "Sunlight (AM1.5G) offers 2.0 mA/cm² above the band gap of 2.98 eV, of which a film 500 nm thick on a mirror, with no reflection at its front, absorbs 1.1 by direct transitions. With only the radiative loss of a perfect absorber with that gap, a film's efficiency would be 2.7%.", "Spin–orbit coupling, which is left out, narrows the least direct gap by 0.22 eV, and may move the onsets by as much."]}, "run_times": {"this_property": ["HSE06 single point with band energies (10 atoms, 50 k-points, bands at 4 k-points): 73 s on 16 vCPUs (Intel Xeon).", "r²SCAN+rVV10 single point with independent-particle optics (10 atoms, 4×4×4 k-mesh, 91 bands, k·p interpolation between the k-points): 48 s on 4 vCPUs (Intel Xeon).", "r²SCAN+rVV10 single point with independent-particle optics (10 atoms, 4×4×4 k-mesh, 1 k-point for the optics, 19 empty bands): 50 s on 4 vCPUs (Intel Xeon).", "Together these used 26 vCPU-minutes."]}}